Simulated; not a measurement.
{"title": "HF breaking the Si–N back bond of (*N)₂SiF₂, with a second HF as the proton's relay, on β-Si₃N₄(0001) with 6.0 F and 6.0 NH per nm² (after 1 HF)", "sort": "cleavage of a back bond", "process": "chemical etching, by neutral molecules or atoms in a vacuum, with no ions, light or solvent", "equation": "(*N)₂SiF₂ + HF(g) + HF(g) → (*N)SiF₃ + *NH + HF(g)", "notation": "A star marks an atom that is bound to the rest of the solid, a dot a dangling bond, and (g) one molecule or atom in the gas.", "surface": "β-Si₃N₄(0001) with 6.0 F and 6.0 NH per nm². The surface had already been through (*N)₂(*NH)SiF + HF(g) → (*N)₂SiF₂···*NH₂. Each earlier step gave the lowest such product that a search found, whatever its barrier. The reacting atom also has a dative bond to *NH₂, which the step's equation leaves out.", "molecules": ["HF, hydrogen fluoride"], "series": [{"series": "A molecule breaks one of a surface atom's bonds (the etchant: HF; the surface: β-Si₃N₄(0001) with 6.0 F and 6.0 NH per nm²; the site: 1; the bond: to *N (a back bond); the atom's end groups: F₂; the atom's bonds to the solid: 2; the earlier steps: 1 × HF)", "what_changes": "the proton's relay", "here": "HF"}, {"series": "A molecule breaks one of a surface atom's bonds (the etchant: HF; the proton's relay: HF; the atom's end groups: F₂; the atom's bonds to the solid: 2; the earlier steps: 1 × HF; the kind of bond: one to the solid)", "what_changes": "the surface and its site, and where an atom has unlike bonds the one that breaks", "here": "β-Si₃N₄(0001) with 6.0 F and 6.0 NH per nm²; site 1; (*N)₂SiF₂; bond to *N (a back bond)"}, {"series": "A molecule breaks one of a surface atom's bonds (the etchant: HF; the proton's relay: HF; the surface: β-Si₃N₄(0001) with 6.0 F and 6.0 NH per nm²; the site: 1; the atom's end groups at first: F; the kind of bond: one to the solid; the earlier steps' gas: HF)", "what_changes": "the number of earlier steps on that atom, and where an atom has unlike bonds the one that breaks", "here": "1, (*N)₂SiF₂, bond to *N (a back bond)"}], "method": {"slab": "The slab was cut from the bulk crystal, with five atomic planes. Its lowest layers are held at the bulk's places, and their cut bonds are capped with H. Its top was annealed with the learned potential PET-MAD-S 1.6, and r²SCAN+rVV10 then chose among several forms. For this record DFT relaxed all but the 60 held atoms of the slab's 143 (Si₄₅N₆₀H₂₈F₁₀), in a periodic cell of 13.16 by 13.16 Å at 120° (1.50 nm²) that is 27.5 Å high. The cell's sides and the held atoms' places were set beforehand, with our DFT code, another plane-wave PAW code.", "dft": "Plane-wave PAW DFT in VASP 6.6.1, with a cutoff of 500 eV, the Γ point alone, Gaussian smearing of 0.01 eV and a dipole correction. Each gas is one molecule in a box, at the same cutoff. The PAW datasets are VASP's F_GW_new, H_GW, N_GW_new and Si, whose projectors are applied in real space on slabs. Structures were converged on r²SCAN+rVV10's own forces, to 0.03 eV/Å unless a doubt says otherwise, by our optimiser, in which a learned potential only chooses the next point. Each energy is then a single point from a fresh start, with its total moment held at a whole number. Where a closed shell on a slab had orbitals that polarise easily, or a narrow gap, a start with opposed moments was tried too, and a triplet if that won, if the gap was narrow or, in r²SCAN+rVV10, if one atom had filled and empty levels close together. A molecule with a small gap was tried at other total moments. Other methods began from r²SCAN+rVV10's moments, and on a slab kept an open shell's total. The lowest state is given, and that search can miss a lower one. The values in HSE06-D3(BJ), rev-vdW-DF2 and RPBE are such single points on r²SCAN+rVV10's structures, and not those methods' own minima or saddles. RPBE has no dispersion term, so can put a state that dispersion binds, as it does a large adsorbed molecule, far too high. Short launches in RPBE start each run, seed its spins, and print the charges of r²SCAN+rVV10's orbitals, which they then hold still. Their energies and forces, of which VASP can warn, aren't used. HSE06's exact exchange is on VASP's coarser grid (PRECFOCK = Fast), which by an estimate puts about 1% of such cases off by 0.02 to 0.05 eV, or over 10% of a small value.", "search": "Paths were searched with the potential PET-MAD (PET-MAD-S 1.6, learned from r²SCAN without spin), with D3(BJ) added. From 2 choices of reacting atoms it relaxed 175 poses with the bonds half made, tried to climb from 27 of them to saddles, and drove the bonds from 42 other starts, and found 2 paths, repeats included. 3 of the lowest paths were then tried in DFT. The record gives one that runs downhill from the gas if there is one, and otherwise the lowest, preferring those without side reactions. Each saddle has a negative curvature in DFT, and was followed down on both sides. A lower path, or another reaction altogether, may exist. Any barrier between the gas and the path's start wasn't searched for in DFT. Beside those counts, a second search from 22 new starts, with another learned potential, offered DFT two further paths. The lowest product was also sought by a second search, from new starts. Adsorbed forms were then sought again, by 350 relaxations on PET-MAD, this time also keeping those in which a proton passes to a base. Some began on the nearby NH₂ groups, which was only tried for hydrogen halides. DFT relaxed 1 of the new forms, which gave the adsorbed complex.", "clusters": "A value “on a cluster” is the slab's in HSE06-D3(BJ), plus the named method's less HSE06-D3(BJ)'s on H14F4N4Si4, which is cut from each structure around the reacting atoms, with H on its 10 cut bonds. A gas is its own cluster. Those runs are PySCF's, all-electron and scalar-relativistic (X2C), with density fitting and no counterpoise correction. The functionals are in x2c-TZVPPall with added diffuse functions, and the VV10 and rVV10 terms are evaluated on densities that were converged without them. Whatever the cluster leaves out, such as most of a molecule's binding by dispersion, stays the hybrid's. As a test of the cut, the change from r²SCAN+rVV10 to HSE06-D3(BJ) in the barrier differs by 0.04 eV between cluster and slab, or 3% of that value. In six steps of deposition, ωB97M-V's values on a cluster lay a mean 0.07 eV (6%) from its values on the whole slab in our DFT code, mostly binding more, and 0.19 eV (25%) for one adsorption.", "zero_point_terms": "They are harmonic, from the vibrations of 14 atoms at and around the reacting bonds, with all the others held. DFT's are from central differences of 0.03 Å, which soften the turning of an X–H, so that a free H₂'s or HF's reads up to about 200i cm⁻¹. "}, "known_errors": ["Where 17 saddles from the same search were set against experiments, mostly for small molecules on silicon and metals, r²SCAN+rVV10's energy from the gas was off by 0.38 eV on average (70% of their mean size), and too low in 16. Against seven measured activation energies of eliminations from silanes, halodisilanes and germanes in the gas, r²SCAN+rVV10 with zero-point terms was off by 0.18 eV on average (8%), and missed our mark on the changes between like reactions (0.28 eV off, or about 100% of their mean size). On those molecules ωB97M-V (7%) and CCSD(T) (5%) met our marks. The highest step of one atom's removal didn't predict the measured activation energies of eight whole etches of Si and SiO₂, and missed our mark. Three of those, all by halogens or their atoms, had a stage for which no path to a stable product was found, and the other five were off by 0.8 eV on average (about 80%). These checks, and any counts of repeated searches, are from calculations in our DFT code, another code. The quickest 26 of 28 steps that were searched afresh in both codes had the same sort of outcome, though in one a search found only a part of the path. Their r²SCAN+rVV10 barriers and other energies differed by a mean 0.018 eV (under 2%), and by at most 0.05 eV but for two reaction energies (0.13 and 0.28 eV), whose searches probably found different products. The other 2 weren't compared.", "In a random 44 steps with a whole barrier, a harder search from another seed moved that by a mean 0.04 eV (3%), and lowered no highest saddle by over 0.05 eV, but in two it found only a barrier 0.3 or 0.5 eV (5 or 48%) higher. Of eight with a partial or stray path, it lowered one by 1.05 eV (75% of those barriers' mean). Of 11 with no barrier, it gave a saddle in one. ", "Energies are electronic ones, extrapolated to no smearing, with no zero-point, thermal or entropy terms and no spin–orbit coupling. They hold for this slab and coverage, and the slab's size wasn't varied for this case.", "A lower adsorbed form may still lie nearby. ", "A surface that earlier steps prepared may not be in its lowest form. "], "doubts": ["Some of these results are doubtful; see the notes after them."], "reacting_bonds": {"mechanism_searched": "The reacting Si atom gains F, and the N atom from which it parts gains H. The proton goes by way of a second HF, which takes it and gives up one of its own.", "site_and_mechanism": "by a relay", "bonds_to_form": ["Si85–F144", "F146–H145", "N79–H147"], "bonds_to_break": ["F144–H145", "F146–H147", "Si85–N79"]}, "outcome": "Two saddles were found on the path.", "values": [{"quantity": "barrier", "definition": "The energy of saddle 1 less that of the adsorbed complex. It's the path's largest rise from a minimum to a later saddle. The path itself starts 1.36 eV above the latter, and no barrier between those two was calculated. Each method takes its own largest such value, among the sound states that it calculated, so in HSE06-D3(BJ) it's from the adsorbed complex to saddle 2.", "eV": {"r²SCAN+rVV10": 1.44, "HSE06-D3(BJ)": 1.69, "rev-vdW-DF2": 1.56, "RPBE": 2.26, "ωB97M-V on a cluster": 1.6}, "agreement": "The slab's 3 methods with dispersion span 0.25 eV, or 17% of r²SCAN+rVV10's value.", "zero_point_term_to_add_eV": {"r²SCAN+rVV10": -0.04}}, {"quantity": "saddle's energy from the gas", "definition": "The energy of saddle 1 less that of the reactants apart. It's negative where the saddle lies below the gas's level. Each method takes its own largest such value, among the sound states that it calculated, so in HSE06-D3(BJ) it's from the reactants apart to saddle 2.", "eV": {"r²SCAN+rVV10": 0.25, "HSE06-D3(BJ)": 0.67, "rev-vdW-DF2": 0.52, "RPBE": 1.77, "ωB97M-V on a cluster": 0.62}, "agreement": "The slab's 3 methods with dispersion agree on the sign, and span 0.42 eV, or 168% of r²SCAN+rVV10's value. RPBE, without dispersion, has the same sign as r²SCAN+rVV10.", "zero_point_term_to_add_eV": {"r²SCAN+rVV10": 0.11}}, {"quantity": "reverse barrier", "definition": "The energy of saddle 1 less that of the path's end. It's the largest such rise on the way back from the path's end. Each method takes its own largest such value, among the sound states that it calculated, so in HSE06-D3(BJ) it's from the path's end to saddle 2.", "eV": {"r²SCAN+rVV10": 2.32, "HSE06-D3(BJ)": 2.41, "rev-vdW-DF2": 2.3, "RPBE": 3.39, "ωB97M-V on a cluster": 2.44}, "agreement": "The slab's 3 methods with dispersion span 0.11 eV, or 5% of r²SCAN+rVV10's value.", "zero_point_term_to_add_eV": {"r²SCAN+rVV10": -0.05}}, {"quantity": "adsorption energy", "definition": "The energy of the adsorbed complex less that of the reactants apart. It's negative where the gas binds, before it reacts. Only places near the reacting sites were searched.", "eV": {"r²SCAN+rVV10": -1.19, "HSE06-D3(BJ)": -1.01, "rev-vdW-DF2": -1.05, "RPBE": -0.48, "ωB97M-V on a cluster": -0.98}, "agreement": "The slab's 3 methods with dispersion agree on the sign, and span 0.18 eV, or 15% of r²SCAN+rVV10's value. RPBE, without dispersion, has the same sign as r²SCAN+rVV10.", "zero_point_term_to_add_eV": {"r²SCAN+rVV10": 0.15}}, {"quantity": "reaction energy", "definition": "The energy of the products apart less that of the reactants apart. It's negative where the step releases energy. The surface after was relaxed from this path's end, and may not be in its lowest form.", "eV": {"r²SCAN+rVV10": -1.65, "HSE06-D3(BJ)": -1.44, "rev-vdW-DF2": -1.45, "RPBE": -1.68, "ωB97M-V on a cluster": -1.49}, "agreement": "The slab's 3 methods with dispersion agree on the sign, and span 0.21 eV, or 13% of r²SCAN+rVV10's value. RPBE, without dispersion, has the same sign as r²SCAN+rVV10.", "zero_point_term_to_add_eV": {"r²SCAN+rVV10": 0.08}}, {"quantity": "reaction energy to the lowest product found", "definition": "The same equation's energy, to the lowest product of a separate search over sites and conformers, which a learned potential proposed and DFT relaxed. No path to that product was calculated. This case's series take this value. Its route or site: by a relay. In it N79 is bonded to H147, Si43 and Si67; Si85 is bonded to F142, F133, F144 and N94; F144 is bonded to Si85; H147 is bonded to N79. The lowest product also has Si85–N99 parted, which its energy includes. r²SCAN+rVV10 chose that product, and in RPBE the record's other one is lower.", "eV": {"r²SCAN+rVV10": -1.72, "HSE06-D3(BJ)": -1.49, "rev-vdW-DF2": -1.49, "RPBE": -1.56}, "agreement": "The slab's 3 methods with dispersion agree on the sign, and span 0.23 eV, or 13% of r²SCAN+rVV10's value. RPBE, without dispersion, has the same sign as r²SCAN+rVV10."}, {"quantity": "reaction energy before anything leaves", "definition": "The energy of the path's end less that of the reactants apart.", "eV": {"r²SCAN+rVV10": -2.07, "HSE06-D3(BJ)": -1.74, "rev-vdW-DF2": -1.79, "RPBE": -1.61, "ωB97M-V on a cluster": -1.82}, "agreement": "The slab's 3 methods with dispersion agree on the sign, and span 0.33 eV, or 16% of r²SCAN+rVV10's value. RPBE, without dispersion, has the same sign as r²SCAN+rVV10.", "zero_point_term_to_add_eV": {"r²SCAN+rVV10": 0.16}}, {"quantity": "desorption energy of what leaves", "definition": "The energy of the products apart less that of the path's end. It includes the surface's relaxation afterwards, and no barrier to it was searched for.", "eV": {"r²SCAN+rVV10": 0.42, "HSE06-D3(BJ)": 0.3, "rev-vdW-DF2": 0.33, "RPBE": -0.07, "ωB97M-V on a cluster": 0.32}, "agreement": "The slab's 3 methods with dispersion agree on the sign, and span 0.12 eV, or 29% of r²SCAN+rVV10's value. RPBE, without dispersion, has the opposite sign to r²SCAN+rVV10.", "zero_point_term_to_add_eV": {"r²SCAN+rVV10": -0.08}}], "rate_constants": {"about": "log₁₀ of rates in s⁻¹ over one saddle at one site, by harmonic transition-state theory. Each takes its method's energies, and r²SCAN+rVV10's quantum vibrations of the atoms that the zero-point terms cover, with those under 50 cm⁻¹ raised to that. The spread is that of the methods with dispersion. It isn't the whole error, since tunnelling, other paths, anharmonic motion and the other atoms' entropy are left out. None is given where a barrier is too low for the theory, or from a molecule that the method binds by under 3kT. They haven't been checked against measurements, and aren't rates of growth or etching.", "tables": [{"of": "From the adsorbed complex over saddle 1. The molecule can desorb instead, so this doesn't rank gases by how readily they react.", "rates": [{"celsius": 25, "log10_per_second": {"r²SCAN+rVV10": -11.8, "HSE06-D3(BJ)": -15.8, "rev-vdW-DF2": -13.9, "RPBE": -25.7, "ωB97M-V on a cluster": -14.6}, "spread_in_decades": 4.0}, {"celsius": 250, "log10_per_second": {"r²SCAN+rVV10": -1.7, "HSE06-D3(BJ)": -4.0, "rev-vdW-DF2": -2.9, "RPBE": -9.6, "ωB97M-V on a cluster": -3.3}, "spread_in_decades": 2.3}, {"celsius": 600, "log10_per_second": {"r²SCAN+rVV10": 3.7, "HSE06-D3(BJ)": 2.3, "rev-vdW-DF2": 2.9, "RPBE": -1.1, "ωB97M-V on a cluster": 2.7}, "spread_in_decades": 1.4}]}, {"of": "Backwards from the path's end over saddle 1. The molecule can desorb instead, so this doesn't rank gases by how readily they react.", "rates": [{"celsius": 25, "log10_per_second": {"r²SCAN+rVV10": -26.6, "HSE06-D3(BJ)": -28.0, "rev-vdW-DF2": -26.3, "RPBE": null, "ωB97M-V on a cluster": -28.6}, "spread_in_decades": 2.3}, {"celsius": 250, "log10_per_second": {"r²SCAN+rVV10": -10.2, "HSE06-D3(BJ)": -11.0, "rev-vdW-DF2": -10.0, "RPBE": null, "ωB97M-V on a cluster": -11.4}, "spread_in_decades": 1.4}, {"celsius": 600, "log10_per_second": {"r²SCAN+rVV10": -1.5, "HSE06-D3(BJ)": null, "rev-vdW-DF2": -1.4, "RPBE": null, "ωB97M-V on a cluster": -2.2}}]}]}, "states": {"about": "All of these are r²SCAN+rVV10's, unless a key names another method. An atom's number is its place in the cell, and a bonded neighbour is any atom within about 1.3 times the sum of the covalent radii, which at a saddle can be a mere contact. Energies count from the surface before the step, with any arriving gas far away. An imaginary wavenumber is from DFT's curvature along a direction that the optimiser's model gave, so its size is roughly a lower limit. Stiff vibrations are the harmonic ones above 1300 cm⁻¹, of the atoms around the reacting bonds alone. A slab's gap and edges are those of the whole thin slab at its k-points, surface states and underside included, so they aren't the material's own. Where a molecule has no bound empty level, its LUMO is a state of its box. The dipole is the whole cell's, and is positive where its positive end is on top. Bader's charges are from VASP's smooth valence density, in basins that critic2 found, and in tests lay up to 0.23 e from those of our DFT code (about 6% of Si's, and 10% of H's). ", "in_order": [{"state": "the surface before the step", "is": "a minimum", "lengths_Å": {"Si85–N79": 1.82}, "stiff_vibrations_per_cm": [1582, 3389, 3413], "bonded_neighbours_Å": {"N79": "Si67 1.73, Si43 1.73, Si85 1.82", "Si85": "F133 1.65, F142 1.66, N94 1.74, N79 1.82, N99 1.96"}, "bader_charges_e": {"N79": -2.29, "Si85": 3.18}, "gap_eV": {"r²SCAN+rVV10": 4.57, "HSE06-D3(BJ)": 5.0}, "band_edges_from_the_vacuum_eV": {"r²SCAN+rVV10": {"highest_filled": -6.47, "lowest_empty": -1.9}, "HSE06-D3(BJ)": {"highest_filled": -7.13, "lowest_empty": -2.13}}, "dipole_e_Å": -1.12}, {"state": "the first arriving gas", "is": "a molecule of HF", "lengths_Å": {"F144–H145": 0.92}, "stiff_vibrations_per_cm": [4055], "bonded_neighbours_Å": {"F144": "H145 0.92", "H145": "F144 0.92"}, "bader_charges_e": {"F144": -0.77, "H145": 0.77}, "homo_lumo_gap_eV": {"r²SCAN+rVV10": 9.72, "HSE06-D3(BJ)": 10.73}}, {"state": "the second arriving gas", "is": "a molecule of HF", "lengths_Å": {"F146–H147": 0.92}, "stiff_vibrations_per_cm": [4055], "bonded_neighbours_Å": {"F146": "H147 0.92", "H147": "F146 0.92"}, "bader_charges_e": {"F146": -0.77, "H147": 0.77}, "homo_lumo_gap_eV": {"r²SCAN+rVV10": 9.72, "HSE06-D3(BJ)": 10.73}}, {"state": "the adsorbed complex", "is": "a minimum off the path, the lowest that was found with the gas whole, which may lie at another site", "energy_eV": -1.19, "lengths_Å": {"F146–H145": 1.53, "F144–H145": 0.96, "F146–H147": 0.96, "H147–F142": 1.5, "F146–F142": 2.46}, "stiff_vibrations_per_cm": [1580, 3169, 3332, 3366, 3376], "bonded_neighbours_Å": {"F142": "Si85 1.75", "F144": "H145 0.96", "H145": "F144 0.96", "F146": "H147 0.96", "H147": "F146 0.96"}, "bader_charges_e": {"F142": -0.85, "F144": -0.8, "H145": 0.77, "F146": -0.8, "H147": 0.8, "sum over the atoms from the gas": -0.02}, "gap_eV": {"r²SCAN+rVV10": 4.61, "HSE06-D3(BJ)": 5.0}, "dipole_e_Å": -1.19}, {"state": "the path's start", "is": "a minimum", "energy_eV": 0.17, "lengths_Å": {"Si85–F144": 3.03, "F146–H145": 2.56, "N79–H147": 1.33, "F144–H145": 0.94, "F146–H147": 1.07, "Si85–N79": 1.96}}, {"state": "saddle 1", "is": "a saddle", "energy_eV": 0.25, "lengths_Å": {"Si85–F144": 2.89, "F146–H145": 1.85, "N79–H147": 1.21, "F144–H145": 0.94, "F146–H147": 1.18, "Si85–N79": 2.04}, "angles_deg": {"H145–F144–Si85": 99, "N79–Si85–F144": 95, "F144–H145–F146": 135, "H147–F146–H145": 111, "F146–H147–N79": 172, "Si85–N79–H147": 92}, "imaginary_wavenumber_per_cm": 289, "stiff_vibrations_per_cm": [1320, 1532, 1593, 3303, 3390, 3671], "bonded_neighbours_Å": {"N79": "H147 1.21, Si43 1.77, Si67 1.78, Si85 2.04", "Si85": "F133 1.62, F142 1.64, N94 1.71, N99 1.90, N79 2.04", "F144": "H145 0.94", "H145": "F144 0.94", "F146": "H147 1.18", "H147": "F146 1.18, N79 1.21"}, "bader_charges_e": {"N79": -2.16, "Si85": 3.17, "F144": -0.79, "H145": 0.77, "F146": -0.81, "H147": 0.6}, "gap_eV": {"r²SCAN+rVV10": 4.62, "HSE06-D3(BJ)": 4.99}, "dipole_e_Å": -1.3}, {"state": "intermediate 1", "is": "a minimum", "energy_eV": 0.21, "lengths_Å": {"Si85–F144": 2.76, "F146–H145": 1.46, "N79–H147": 1.1, "F144–H145": 0.97, "F146–H147": 1.36, "Si85–N79": 2.17}}, {"state": "saddle 2", "is": "a saddle", "energy_eV": 0.23, "lengths_Å": {"Si85–F144": 2.35, "F146–H145": 1.31, "N79–H147": 1.07, "F144–H145": 1.02, "F146–H147": 1.4, "Si85–N79": 2.26}, "angles_deg": {"H145–F144–Si85": 96, "N79–Si85–F144": 89, "F144–H145–F146": 162, "H147–F146–H145": 97, "F146–H147–N79": 166, "Si85–N79–H147": 89}, "stiff_vibrations_per_cm": [1375, 1610, 2298, 2621, 3287, 3378], "bonded_neighbours_Å": {"N79": "H147 1.07, Si43 1.77, Si67 1.78, Si85 2.26", "Si85": "F133 1.61, F142 1.62, N94 1.72, N99 1.90, N79 2.26", "F144": "H145 1.02", "H145": "F144 1.02", "F146": "none", "H147": "N79 1.07"}, "bader_charges_e": {"N79": -2.08, "Si85": 3.15, "F144": -0.8, "H145": 0.75, "F146": -0.8, "H147": 0.55}, "gap_eV": {"r²SCAN+rVV10": 4.61, "HSE06-D3(BJ)": 4.98}, "dipole_e_Å": -1.29}, {"state": "the path's end", "is": "a minimum", "energy_eV": -2.07, "lengths_Å": {"Si85–F144": 1.58, "F146–H145": 0.98, "N79–H147": 1.02, "F144–H145": 3.48, "F146–H147": 2.67, "Si85–N79": 4.38}, "stiff_vibrations_per_cm": [1583, 2927, 3447, 3487, 3559], "bonded_neighbours_Å": {"N79": "H147 1.02, Si67 1.70, Si43 1.71", "Si85": "F142 1.57, F133 1.58, F144 1.58, N94 1.71", "F144": "Si85 1.58", "H145": "F146 0.98", "F146": "H145 0.98", "H147": "N79 1.02"}, "bader_charges_e": {"N79": -2.02, "Si85": 3.24, "F144": -0.84, "H145": 0.72, "F146": -0.8, "H147": 0.47}, "gap_eV": {"r²SCAN+rVV10": 4.59, "HSE06-D3(BJ)": 5.01}, "dipole_e_Å": -1.32, "other_bonds_since_the_reactants": "Si85–N99 parted"}, {"state": "the surface after the step", "is": "a minimum", "lengths_Å": {"Si85–F144": 1.58, "N79–H147": 1.02, "Si85–N79": 4.26}, "stiff_vibrations_per_cm": [1563, 3466, 3508, 3589], "bonded_neighbours_Å": {"N79": "H147 1.02, Si43 1.70, Si67 1.70", "Si85": "F142 1.57, F133 1.57, F144 1.58, N94 1.70", "F144": "Si85 1.58", "H147": "N79 1.02"}, "bader_charges_e": {"N79": -2.03, "Si85": 3.23, "F144": -0.84, "H147": 0.48}, "gap_eV": {"r²SCAN+rVV10": 4.59, "HSE06-D3(BJ)": 5.02}, "band_edges_from_the_vacuum_eV": {"r²SCAN+rVV10": {"highest_filled": -6.45, "lowest_empty": -1.86}, "HSE06-D3(BJ)": {"highest_filled": -7.11, "lowest_empty": -2.09}}, "dipole_e_Å": -1.09, "other_bonds_since_the_reactants": "Si85–N99 parted"}, {"state": "the leaving gas", "is": "a molecule of HF", "lengths_Å": {"F146–H145": 0.92}, "stiff_vibrations_per_cm": [4050], "bonded_neighbours_Å": {"H145": "F146 0.92", "F146": "H145 0.92"}, "bader_charges_e": {"H145": 0.76, "F146": -0.76}, "homo_lumo_gap_eV": {"r²SCAN+rVV10": 9.72, "HSE06-D3(BJ)": 10.73}}]}, "structures": {"about": "Positions in Å of the reacting groups and the atoms that hold them, with the vacuum along +z. The minima and saddles are r²SCAN+rVV10's. The slab is periodic in its plane, so two bonded atoms may be printed a cell apart.", "the path's start": "Si43 1.52 2.21 10.13; Si67 2.70 -0.22 11.60; N79 1.89 1.36 11.63; Si85 1.66 2.22 13.38; N94 2.24 3.80 13.09; N99 -0.22 2.33 13.01; F133 2.77 1.18 13.95; F142 1.13 2.41 14.93; F144 0.00 0.02 14.66; H145 -0.48 -0.65 14.21; F146 -0.11 0.06 11.78; H147 0.77 0.65 11.68", "saddle 1": "Si43 1.51 2.21 10.13; Si67 2.70 -0.22 11.60; N79 1.87 1.35 11.64; Si85 1.63 2.26 13.44; N94 2.24 3.82 13.09; N99 -0.23 2.41 13.04; F133 2.72 1.19 13.99; F142 1.12 2.52 14.98; F144 0.13 0.10 14.64; H145 -0.12 -0.35 13.85; F146 -0.10 0.07 12.04; H147 0.84 0.72 11.77", "saddle 2": "Si43 1.52 2.21 10.12; Si67 2.72 -0.23 11.59; N79 1.87 1.33 11.62; Si85 1.55 2.29 13.63; N94 2.21 3.81 13.14; N99 -0.26 2.48 13.07; F133 2.73 1.31 14.09; F142 1.05 2.65 15.13; F144 0.44 0.35 14.36; H145 0.16 0.03 13.43; F146 -0.14 0.03 12.16; H147 0.93 0.82 11.73", "the path's end": "Si43 1.49 2.20 10.11; Si67 2.70 -0.22 11.55; N79 1.97 1.31 11.48; Si85 2.12 3.58 15.22; N94 2.28 3.98 13.56; N99 -0.25 2.53 12.99; F133 2.38 4.84 16.13; F142 0.72 3.02 15.67; F144 3.24 2.53 15.59; H145 1.51 0.01 13.94; F146 1.25 0.72 14.55; H147 2.07 1.90 12.30"}, "notes_on_the_results": {"doubts": ["The crystal's own narrow channels run straight through the slab, to its held back. Its lowest empty level lies at its back.", "The path's start lies 1.36 eV above the adsorbed complex. No path up to it was converged, so a higher saddle may lie there.", "By the path's end, Si85–N99 parted too. The equation doesn't show that, and the energies include it.", "Another proposed path, which might be lower, came to nothing in DFT. A fragment took another site first."]}, "run_times": ["search for the lowest product with the learned potential PET-MAD and D3(BJ), 5 runs (143 to 147 atoms): 277 to 757 s each on 16 vCPUs (AMD EPYC).", "relaxations with the learned potential PET-MAD and D3(BJ) (143 atoms): 330 s on 8 vCPUs (Intel Xeon).", "search for the step's paths with the learned potential PET-MAD and D3(BJ) (147 atoms): 12,204 s on 16 vCPUs (AMD EPYC).", "starts for a second search with the learned potential PET-MAD and D3(BJ) (147 atoms): 467 s on 8 vCPUs (AMD EPYC).", "searches for saddles and their ends with a learned potential, and not DFT (147 atoms): 158 s on one shared H100.", "single points on a second search's paths with the learned potential PET-MAD and D3(BJ) (147 atoms): 213 s on 4 vCPUs (Intel Xeon).", "first guesses at the step's saddles with the learned potential PET-MAD and D3(BJ) (145 atoms): 421 s on 16 vCPUs (AMD EPYC).", "relaxations with a learned potential, and not DFT (145 atoms): 48 s on one shared H100.", "search for adsorbed complexes with the learned potential PET-MAD and D3(BJ), 3 runs (147 atoms): 872 to 987 s each on 16 vCPUs (AMD EPYC, Intel Xeon).", "single points of a molecule or a capped cluster in HSE06-D3(BJ), ωB97M-V, r²SCAN+rVV10, in a triple-zeta basis, in PySCF, 3 runs (2 to 22 atoms): 6 to 233 s each on 8 vCPUs (AMD EPYC, Intel Xeon).", "single points of a molecule or a capped cluster in HSE06-D3(BJ), ωB97M-V, r²SCAN+rVV10, in a triple-zeta basis, in PySCF, 5 runs (24 to 26 atoms): 149 to 192 s each on 16 vCPUs (AMD EPYC, Intel Xeon)."]}